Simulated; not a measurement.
{"formula": "Rh4PdPt4", "space_group": "I4/mmm", "property": "plasma frequency and Fermi velocity", "method": {"name": "r²SCAN", "program": "The DFT code and BoltzTraP2 26.3.1", "known_error": "In our tests on 28 metals, its plasma frequencies missed the measured ones by 13% in the median and were mostly too high, most of all in the magnets Fe and FeSn, at 1.7 and 2.6 times the measured."}, "notes": ["BoltzTraP2 interpolated the bands from 14322 irreducible k-points. The sums over the Fermi surface are at 300 K, without spin–orbit coupling. The plasma frequency is Drude's, unscreened. All electrons are taken to have one mean free path λ, which isn't calculated. Correlations that make electrons heavier are left out.", "These are the figures of the magnetic order that is given, and can change much with that order.", "The remaining notes are on the crystal's structure and ground state.", "The magnetic orders were compared without spin–orbit coupling, which is strong on Rh, and can change which is lowest.", "r²SCAN can give a metal moments that are too large, or that the real one lacks, and can choose the wrong order."], "structure": {"cell": {"a": 8.254, "c": 3.885}, "sites": [["Rh", "8h", 0.3327, 0.3327, 0], ["Pd", "2a", 0, 0, 0], ["Pt", "8i", 0.3294, 0, 0]], "relaxed_in": "r²SCAN", "starting_structure": "a calculated one from the Alexandria database"}, "values": {"plasma_frequency_eV": 6.08, "rms_fermi_velocity_1e5_m_per_s": 4.03, "resistivity_times_mean_free_path_1e-16_ohm_m2": 6.48, "lowest_plasma_frequency_eV": 5.96, "highest_plasma_frequency_eV": 6.31, "resistivity_times_mean_free_path_along_best_axis_1e-16_ohm_m2": 6.03, "resistivity_times_mean_free_path_along_worst_axis_1e-16_ohm_m2": 6.74, "spin_polarisation_of_current_percent": 22}, "ground_state": {"method": "r²SCAN", "program": "dft", "energy_above_hull_meV_per_atom": 25, "magnetic_order": "ferromagnetic"}, "notes_on_the_results": {"notes": ["The plasma frequency is 5.96 eV in the ab plane and 6.31 along c, with a root mean square of 6.08.", "The resistivity times λ is 6.74 × 10⁻¹⁶ Ω m² in the ab plane and 6.03 along c, with a harmonic mean of 6.48.", "The mean plasma frequency is 4.75 eV for the majority spin and 3.80 eV for the minority spin, which add in squares. In these sums the two spins have 0.74 and 0.54 states per eV and atom, with root-mean-square velocities of 4.13 and 3.89 × 10⁵ m/s. With one relaxation time, the current's spin polarisation is 22%, in favour of the majority spin."]}, "run_times": {"this_property": ["r²SCAN single point with band energies, 66 runs (9 atoms, 648 k-points, spin-polarised): from 15 s (bands at 78 k-points) to 49 s (bands at 438 k-points) on 16 vCPUs, summing to 29 min.", "BoltzTraP2, band interpolation and Boltzmann transport, 5 runs (9 atoms, 26 bands): from 28 s (357 irreducible k-points) to 97 s (2,418 irreducible k-points) on 4 vCPUs (AMD EPYC), summing to 4.0 min.", "BoltzTraP2, band interpolation and Boltzmann transport, 2 runs (9 atoms, 26 bands): 4.9 min (7,017 irreducible k-points) and 21 min (14,322 irreducible k-points) on 32 vCPUs (Intel Xeon).", "Together these used 22 vCPU-hours."]}}